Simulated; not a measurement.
{"material": "amorphous Si₀.₉Hf₀.₁O₂ on monolayer WS₂", "family": "amorphous insulators on monolayer channels", "design": {"channel": "WS2", "host": "Si", "guest": "Hf", "share": 0.1, "nitrogen": 0}, "what": "one periodic stack of amorphous Si₀.₉Hf₀.₁O₂ and monolayer WS₂, with two interfaces", "formula": "Hf4W12H8O86S24Si37", "method": "A stack is periodic, with one perfect trigonal prismatic sheet of 12 formula units between the two faces of a film of the insulator. The film was melted and quenched alone by the learned potential PET-MAD, with every mass set to 25 u, and four hydrogens on each face, which extra anions balance (two H₂O in an oxide). Restraints kept it within 21 Å, the anions apart, and each hydrogen on an anion near its face. That potential, with D3's dispersion, laid the sheet on the film and set the stack's height. Then r²SCAN+rVV10 relaxed its atoms for up to about eight steps at Γ, and r²SCAN at one other k-point lined up the sheet and the film's middle by the potentials at their atoms. The insulator's edges are medians over 6 cells of the glass alone, which PET-MAD quenched and r²SCAN relaxed. They are from PBE0 with 1/ε∞ of exact exchange, in one snapshot of PET-MAD's zero-point and 300 K vibrations. The sheet is cut from the 2H crystal, as r²SCAN+rVV10 relaxes that. Its edges are the free sheet's in HSE06, each moved as spin–orbit coupling moves r²SCAN's. The code is our DFT code, but for the crystal, the spin–orbit shifts and the glass's ε∞, which are VASP's.", "check_against_measurements": {"summary": "This method failed its check, against 20 barriers for holes by photoemission on MoS₂ and WS₂ of one or more layers. A change of insulator was 1.31 eV off (root mean square), where 0.5 was allowed and predicting no change gives 1.28. The values were 1.0 eV off, and the worst, one each of TiO₂ and ZnO, 2.5 eV. Three changes of channel on silica were 0.95 eV off, against 0.57. Six conduction edges by internal photoemission were from 0.4 eV too low to 1.4 eV too high. These figures are from before hydrogen was tethered to the anions in the melt. The channel's gap, which the barrier for electrons subtracts, is unchecked, as are the density, the permittivity and the bonds.", "properties": {}}, "caveats": ["The barriers rest on the dipoles of the film's faces, which the potential and the assumed amount of hydrogen set, and the standard errors leave that out. The potential feels no long-range field, and nothing keeps a film unpolarised. So a stack's barriers are for the film's middle, between faces whose own can differ by 2 eV. An insulator that is grown on a sheet may meet it quite differently, and its screening of the sheet's gap isn't included.", "A stack has a gap if r²SCAN gives it over 0.3 eV at its one k-point. The others are averaged in, and the mean is unsound if they are the majority.", "By our own rule, a cell is partly crystallised if its cations' strongest Bragg peak is over half a perfect crystal's. Glassy ones have 0.15 to 0.4 of it, and some lie between.", "The hybrid's gaps of these glasses can miss those of real films by about 2 eV either way. Silica's is 9.9 eV against a measured 8.9 (Afanas'ev and Stesmans, 2000).", "The quick quench leaves defects in some films, such as molecules of water, or silicon with under four anions."], "against_photoemission": "This very pair wasn't compared. In the check's SiO₂ on monolayer WS₂, the barrier for holes is 0.97 eV above one group's measured value. In the check's SiO₂ on multilayer WS₂, the insulator's conduction edge over the channel's valence edge is 0.59 eV above one group's measured value, and the barrier for holes is 0.85 eV above one group's measured value. This design may miss by another amount.", "this_stack": {"electron_barrier_ev": 2.612, "hole_barrier_ev": 4.43, "r2scan_gap_at_one_k_point_ev": 2.343}, "mean_of_all_stacks": {"electron_barrier_ev": 2.865, "hole_barrier_ev": 4.177, "percent_with_a_gap": 87.5}, "partly_crystallised": false, "strongest_bragg_peak_of_the_cations": 0.278, "closest_pair_across_without_hydrogen": {"atoms": "S–O", "angstrom": 2.99}, "hydrogens_on_no_anion": 0, "oxygens_with_two_or_more_hydrogens": 0, "silicons_with_under_four_anions": 1, "quench_ps": 13.8, "structure_from_learned_potential": {"lattice_angstrom": [[10.97, 0.0, 0.0], [-5.485, 9.5, 0.0], [0.0, 0.0, 27.028]], "sites_fractional": [["W", 0.1724, 0.6741, 0.0638], ["S", 0.8384, 0.3404, 0.0059], ["S", 0.8393, 0.339, 0.1213], ["W", 0.339, 0.0065, 0.0637], ["S", 0.0046, 0.6734, 0.0066], ["S", 0.0058, 0.6731, 0.1222], ["W", 0.1723, 0.1731, 0.0633], ["S", 0.8381, 0.8411, 0.0083], ["S", 0.8388, 0.8398, 0.1227], ["W", 0.3396, 0.5066, 0.0628], ["S", 0.0042, 0.1715, 0.006], ["S", 0.0074, 0.175, 0.1218], ["W", 0.5055, 0.8404, 0.064], ["S", 0.1721, 0.5071, 0.0053], ["S", 0.1727, 0.5063, 0.1204], ["W", 0.5056, 0.3393, 0.0635], ["S", 0.1708, 0.0049, 0.0059], ["S", 0.1727, 0.0074, 0.1216], ["W", 0.6719, 0.6736, 0.0647], ["S", 0.3397, 0.3397, 0.0049], ["S", 0.3392, 0.3404, 0.1206], ["W", 0.8386, 0.0074, 0.0651], ["S", 0.5071, 0.6743, 0.006], ["S", 0.5044, 0.6728, 0.1212], ["W", 0.6721, 0.1729, 0.0638], ["S", 0.339, 0.8401, 0.006], ["S", 0.3384, 0.84, 0.1217], ["W", 0.8395, 0.5061, 0.0645], ["S", 0.5058, 0.1729, 0.0057], ["S", 0.5055, 0.1735, 0.1215], ["W", 0.0055, 0.8398, 0.0646], ["S", 0.674, 0.5082, 0.007], ["S", 0.6717, 0.5059, 0.1219], ["W", 0.005, 0.3389, 0.0633], ["S", 0.673, 0.0064, 0.0063], ["S", 0.6712, 0.0071, 0.1224], ["Si", 0.5931, 0.2621, 0.5902], ["Si", 0.042, 0.1998, 0.4688], ["O", 0.2795, 0.8719, 0.6064], ["Hf", 0.3948, 0.7302, 0.7026], ["O", 0.517, 0.0132, 0.8265], ["O", 0.3001, 0.4995, 0.3268], ["O", 0.2765, 0.3524, 0.6123], ["Si", 0.4514, 0.9529, 0.6102], ["O", 0.4044, 0.3369, 0.7178], ["Si", 0.3985, 0.2131, 0.5105], ["O", 0.1826, 0.0819, 0.693], ["Si", 0.7586, 0.7962, 0.6936], ["O", 0.4061, 0.6205, 0.7912], ["Hf", 0.9884, 0.4752, 0.4604], ["O", 0.2563, 0.9684, 0.8116], ["Si", 0.6803, 0.6953, 0.586], ["O", 0.7275, 0.0211, 0.4967], ["O", 0.5675, 0.4459, 0.7964], ["O", 0.8981, 0.7896, 0.91], ["O", 0.7139, 0.703, 0.6456], ["O", 0.7764, 0.549, 0.3476], ["O", 0.5306, 0.4967, 0.2997], ["O", 0.4274, 0.7684, 0.4192], ["Si", 0.4281, 0.4129, 0.5842], ["Si", 0.3598, 0.8973, 0.3085], ["O", 0.6408, 0.2885, 0.8504], ["O", 0.5591, 0.7824, 0.335], ["O", 0.7396, 0.2227, 0.7719], ["O", 0.116, 0.0542, 0.8689], ["O", 0.2439, 0.9459, 0.3174], ["O", 0.4147, 0.5938, 0.2253], ["Si", 0.3583, 0.9023, 0.8052], ["O", 0.2121, 0.1828, 0.7818], ["O", 0.0058, 0.9223, 0.7874], ["O", 0.8505, 0.4095, 0.4093], ["Si", 0.938, 0.6856, 0.5459], ["O", 0.3907, 0.2035, 0.4515], ["O", 0.8421, 0.4511, 0.225], ["Si", 0.2751, 0.7384, 0.4008], ["Si", 0.2834, 0.2145, 0.4119], ["O", 0.9434, 0.6901, 0.2744], ["O", 0.2643, 0.0805, 0.5372], ["O", 0.5128, 0.1175, 0.6234], ["O", 0.1486, 0.2973, 0.7008], ["Si", 0.9348, 0.7583, 0.7758], ["Si", 0.2328, 0.2251, 0.7234], ["O", 0.3968, 0.3538, 0.5286], ["Si", 0.1553, 0.0367, 0.8125], ["O", 0.2397, 0.8635, 0.4107], ["Si", 0.7032, 0.8717, 0.3023], ["O", 0.3755, 0.8603, 0.7498], ["O", 0.9317, 0.4571, 0.7218], ["O", 0.0006, 0.7958, 0.3654], ["O", 0.9408, 0.5923, 0.5017], ["O", 0.8985, 0.9461, 0.6851], ["O", 0.7925, 0.7155, 0.7409], ["Si", 0.5448, 0.7395, 0.3937], ["O", 0.9548, 0.4796, 0.3166], ["O", 0.69, 0.8445, 0.4225], ["O", 0.502, 0.0132, 0.3343], ["O", 0.1152, 0.589, 0.242], ["O", 0.8704, 0.6597, 0.8236], ["O", 0.2935, 0.7567, 0.8377], ["O", 0.1747, 0.0587, 0.3918], ["O", 0.7154, 0.8483, 0.5675], ["O", 0.8037, 0.1108, 0.5902], ["O", 0.1807, 0.5812, 0.7599], ["Si", 0.5301, 0.3326, 0.746], ["Si", 0.6676, 0.1019, 0.3471], ["O", 0.041, 0.1043, 0.515], ["O", 0.6105, 0.771, 0.7216], ["O", 0.1924, 0.2711, 0.441], ["Si", 0.2602, 0.6084, 0.8135], ["O", 0.0486, 0.8344, 0.6576], ["Si", 0.8752, 0.7097, 0.3255], ["Si", 0.7815, 0.3138, 0.7204], ["Si", 0.1298, 0.7636, 0.6307], ["O", 0.4852, 0.1857, 0.7725], ["Si", 0.6963, 0.982, 0.5537], ["O", 0.4204, 0.3174, 0.88], ["Hf", 0.2909, 0.6223, 0.274], ["O", 0.2801, 0.4577, 0.2228], ["O", 0.6793, 0.5312, 0.8882], ["O", 0.027, 0.3514, 0.6259], ["O", 0.5044, 0.577, 0.3932], ["Si", 0.4243, 0.4719, 0.3454], ["Si", 0.1629, 0.9169, 0.3708], ["O", 0.3834, 0.8367, 0.2581], ["O", 0.4837, 0.8698, 0.6533], ["O", 0.6703, 0.3748, 0.7148], ["O", 0.2824, 0.7401, 0.3395], ["Si", 0.0981, 0.0204, 0.5465], ["Si", 0.0709, 0.6047, 0.7271], ["Si", 0.853, 0.2558, 0.62], ["O", 0.158, 0.5941, 0.4242], ["O", 0.5423, 0.2236, 0.5329], ["O", 0.5331, 0.9427, 0.5623], ["Si", 0.7915, 0.6892, 0.8696], ["O", 0.7647, 0.3277, 0.5958], ["O", 0.7767, 0.6407, 0.5606], ["Si", 0.9655, 0.5551, 0.263], ["O", 0.8039, 0.8069, 0.316], ["Si", 0.6022, 0.1724, 0.8067], ["O", 0.0189, 0.8534, 0.5354], ["O", 0.6958, 0.7471, 0.8419], ["O", 0.0425, 0.7208, 0.7514], ["O", 0.5142, 0.5834, 0.5822], ["O", 0.0084, 0.3195, 0.4877], ["O", 0.9225, 0.0933, 0.4304], ["O", 0.0201, 0.6557, 0.5916], ["O", 0.2923, 0.5493, 0.667], ["Si", 0.8179, 0.4242, 0.3523], ["Si", 0.1824, 0.39, 0.649], ["Hf", 0.594, 0.6497, 0.7839], ["O", 0.1602, 0.6816, 0.6768], ["O", 0.6858, 0.0822, 0.4057], ["O", 0.5322, 0.3627, 0.6101], ["Si", 0.5774, 0.3916, 0.8576], ["O", 0.6717, 0.8479, 0.2436], ["Si", 0.7544, 0.0085, 0.4385], ["O", 0.7891, 0.2197, 0.6769], ["O", 0.7531, 0.0362, 0.3172], ["O", 0.3692, 0.3151, 0.367], ["O", 0.7104, 0.263, 0.3346], ["O", 0.1761, 0.4804, 0.8509], ["Si", 0.0493, 0.9813, 0.6584], ["O", 0.0645, 0.042, 0.6041], ["H", 0.6082, 0.8767, 0.2304], ["H", 0.7591, 0.4596, 0.2239], ["H", 0.2427, 0.4637, 0.1904], ["H", 0.5083, 0.5306, 0.2697], ["H", 0.1836, 0.1371, 0.8866], ["H", 0.9684, 0.887, 0.9031], ["H", 0.4131, 0.338, 0.9148], ["H", 0.1763, 0.5035, 0.8855]]}, "structure_after_r2scan": {"lattice_angstrom": [[10.97, 0.0, 0.0], [-5.485, 9.5, 0.0], [0.0, 0.0, 27.028]], "sites_fractional": [["W", 0.2148, 0.7309, 0.0693], ["S", 0.8813, 0.3969, 0.0109], ["S", 0.8834, 0.3962, 0.1267], ["W", 0.3818, 0.0638, 0.0694], ["S", 0.0481, 0.7305, 0.0114], ["S", 0.0483, 0.73, 0.1278], ["W", 0.2149, 0.2295, 0.0692], ["S", 0.8812, 0.8979, 0.0125], ["S", 0.882, 0.8972, 0.1283], ["W", 0.3827, 0.5645, 0.0692], ["S", 0.0475, 0.2286, 0.0112], ["S", 0.0495, 0.2315, 0.1275], ["W", 0.5483, 0.8968, 0.0696], ["S", 0.2157, 0.5647, 0.011], ["S", 0.2151, 0.5636, 0.1266], ["W", 0.5494, 0.3967, 0.0695], ["S", 0.2146, 0.0627, 0.0112], ["S", 0.2152, 0.0638, 0.1277], ["W", 0.7151, 0.7308, 0.0702], ["S", 0.3823, 0.3973, 0.0117], ["S", 0.3825, 0.3965, 0.1268], ["W", 0.8814, 0.0637, 0.0701], ["S", 0.5497, 0.7311, 0.0113], ["S", 0.5475, 0.73, 0.1277], ["W", 0.7155, 0.23, 0.0695], ["S", 0.3818, 0.8973, 0.0113], ["S", 0.3814, 0.8971, 0.1275], ["W", 0.8825, 0.5635, 0.0696], ["S", 0.5494, 0.2301, 0.0115], ["S", 0.549, 0.2301, 0.1277], ["W", 0.0482, 0.8968, 0.0698], ["S", 0.7159, 0.5648, 0.0122], ["S", 0.7156, 0.5632, 0.128], ["W", 0.0485, 0.3967, 0.0686], ["S", 0.7153, 0.0632, 0.0116], ["S", 0.7142, 0.0634, 0.128], ["Si", 0.5833, 0.2442, 0.5866], ["Si", 0.0237, 0.174, 0.4656], ["O", 0.2749, 0.8577, 0.6027], ["Hf", 0.3935, 0.7114, 0.7024], ["O", 0.5191, 0.0351, 0.813], ["O", 0.2783, 0.4749, 0.3266], ["O", 0.2676, 0.3485, 0.6029], ["Si", 0.4458, 0.934, 0.6089], ["O", 0.3848, 0.307, 0.6986], ["Si", 0.3915, 0.2011, 0.5073], ["O", 0.163, 0.0494, 0.6897], ["Si", 0.7461, 0.7704, 0.6948], ["O", 0.3973, 0.619, 0.7796], ["Hf", 0.9671, 0.4486, 0.4605], ["O", 0.2594, 0.9732, 0.7985], ["Si", 0.6801, 0.6785, 0.5882], ["O", 0.7201, 0.9935, 0.4966], ["O", 0.5148, 0.446, 0.8291], ["O", 0.8958, 0.7906, 0.9116], ["O", 0.711, 0.6728, 0.6468], ["O", 0.751, 0.5244, 0.349], ["O", 0.5111, 0.4786, 0.298], ["O", 0.4035, 0.7386, 0.4193], ["Si", 0.4216, 0.4021, 0.5789], ["Si", 0.338, 0.8686, 0.3077], ["O", 0.6323, 0.2898, 0.8519], ["O", 0.5367, 0.7587, 0.3353], ["O", 0.7391, 0.2507, 0.7674], ["O", 0.1573, 0.0766, 0.8657], ["O", 0.2205, 0.9154, 0.3161], ["O", 0.3819, 0.5599, 0.2234], ["Si", 0.3647, 0.9111, 0.7955], ["O", 0.2011, 0.178, 0.773], ["O", 0.0008, 0.9196, 0.7941], ["O", 0.8234, 0.3841, 0.4114], ["Si", 0.9363, 0.6699, 0.5447], ["O", 0.3768, 0.1824, 0.4482], ["O", 0.8048, 0.4153, 0.2311], ["Si", 0.2521, 0.7095, 0.4001], ["Si", 0.2669, 0.1906, 0.4096], ["O", 0.9168, 0.6626, 0.2752], ["O", 0.2563, 0.0752, 0.5358], ["O", 0.507, 0.1001, 0.6194], ["O", 0.13, 0.2668, 0.6896], ["Si", 0.9309, 0.7565, 0.7796], ["Si", 0.223, 0.2041, 0.7138], ["O", 0.3965, 0.3473, 0.522], ["Si", 0.1614, 0.0421, 0.8077], ["O", 0.2182, 0.8357, 0.4098], ["Si", 0.6815, 0.8493, 0.3031], ["O", 0.3718, 0.8518, 0.742], ["O", 0.9218, 0.4672, 0.7128], ["O", 0.9781, 0.7714, 0.3654], ["O", 0.9314, 0.5765, 0.4986], ["O", 0.8821, 0.9218, 0.6814], ["O", 0.7899, 0.711, 0.7448], ["Si", 0.5235, 0.7135, 0.3937], ["O", 0.9311, 0.4558, 0.3197], ["O", 0.67, 0.8177, 0.4218], ["O", 0.479, 0.9857, 0.3339], ["O", 0.084, 0.5578, 0.2431], ["O", 0.8817, 0.6539, 0.8271], ["O", 0.3071, 0.771, 0.8314], ["O", 0.1581, 0.0341, 0.39], ["O", 0.716, 0.8347, 0.5719], ["O", 0.7973, 0.0975, 0.588], ["O", 0.1587, 0.5755, 0.7621], ["Si", 0.5358, 0.3703, 0.7288], ["Si", 0.6439, 0.076, 0.3485], ["O", 0.0236, 0.0752, 0.5099], ["O", 0.5975, 0.746, 0.7172], ["O", 0.1743, 0.247, 0.4377], ["Si", 0.2661, 0.6175, 0.8095], ["O", 0.0307, 0.8112, 0.6476], ["Si", 0.8507, 0.6846, 0.3262], ["Si", 0.7739, 0.3192, 0.7123], ["Si", 0.1257, 0.7477, 0.6271], ["O", 0.4955, 0.2383, 0.7686], ["Si", 0.6903, 0.962, 0.5546], ["O", 0.443, 0.289, 0.9105], ["Hf", 0.2617, 0.5919, 0.2736], ["O", 0.2474, 0.4244, 0.2252], ["O", 0.6982, 0.5276, 0.8993], ["O", 0.0208, 0.3441, 0.6179], ["O", 0.4851, 0.5515, 0.3921], ["Si", 0.4041, 0.4484, 0.3441], ["Si", 0.1418, 0.8898, 0.37], ["O", 0.3616, 0.8064, 0.2575], ["O", 0.4782, 0.8513, 0.651], ["O", 0.6546, 0.3556, 0.6943], ["O", 0.2603, 0.7118, 0.3388], ["Si", 0.0885, 0.0039, 0.5447], ["Si", 0.0626, 0.608, 0.7255], ["Si", 0.8473, 0.2452, 0.6166], ["O", 0.1331, 0.5635, 0.422], ["O", 0.5331, 0.2059, 0.5286], ["O", 0.5272, 0.9225, 0.5605], ["Si", 0.7916, 0.6784, 0.8715], ["O", 0.7554, 0.3113, 0.5904], ["O", 0.7772, 0.6288, 0.5597], ["Si", 0.9356, 0.5252, 0.2653], ["O", 0.7822, 0.7842, 0.3159], ["Si", 0.5974, 0.2019, 0.8004], ["O", 0.0211, 0.8377, 0.5335], ["O", 0.6959, 0.7242, 0.8395], ["O", 0.0371, 0.7278, 0.7482], ["O", 0.5143, 0.5724, 0.5792], ["O", 0.9907, 0.2933, 0.4856], ["O", 0.9029, 0.0712, 0.4263], ["O", 0.0224, 0.635, 0.5869], ["O", 0.2783, 0.5315, 0.6655], ["Si", 0.7921, 0.3991, 0.3545], ["Si", 0.1727, 0.3769, 0.6432], ["Hf", 0.5738, 0.6051, 0.7846], ["O", 0.1575, 0.6772, 0.6754], ["O", 0.6589, 0.0517, 0.407], ["O", 0.5197, 0.3441, 0.6038], ["Si", 0.5716, 0.3876, 0.8729], ["O", 0.6458, 0.828, 0.2445], ["Si", 0.7361, 0.9824, 0.438], ["O", 0.7943, 0.2176, 0.6739], ["O", 0.7325, 0.0134, 0.3188], ["O", 0.3504, 0.2905, 0.364], ["O", 0.6858, 0.2374, 0.3368], ["O", 0.2069, 0.4987, 0.8517], ["Si", 0.0307, 0.9568, 0.6546], ["O", 0.0501, 0.027, 0.6008], ["H", 0.5674, 0.8414, 0.2358], ["H", 0.7264, 0.4308, 0.2278], ["H", 0.2034, 0.4246, 0.1935], ["H", 0.4819, 0.5032, 0.2674], ["H", 0.2444, 0.1409, 0.8825], ["H", 0.965, 0.8842, 0.9009], ["H", 0.4163, 0.3378, 0.9342], ["H", 0.1628, 0.5095, 0.8807]]}, "definitions": "The barrier for holes is the channel's valence edge less the insulator's, and that for electrons is the insulator's conduction edge less the channel's. By our own rule, the glass's valence edge passes over one filled level for every 20 anions, which in oxides usually puts it 0.2 to 0.7 eV under the highest, and with nitrogen can put it further. Its conduction edge passes over up to as many empty levels that are spread over fewer than ten atoms.", "run_times": ["r²SCAN and HSE06 on the channel in our DFT code, 2 runs (3 to 12 atoms): 22 to 28 s each on 16 vCPUs (AMD EPYC, Intel Xeon).", "melt, quench and vibrations of the glass with PET-MAD, 6 runs (114 atoms): 2,569 to 2,647 s each on 4 vCPUs (AMD EPYC).", "r²SCAN relaxation of the glass in our DFT code, 6 runs (114 atoms): 123 to 323 s each on 16 vCPUs (AMD EPYC, Intel Xeon).", "levels of the glass in our DFT code, once with HSE06 and twice with dielectric-dependent PBE0, 6 runs (114 atoms): 223 to 369 s each on 16 vCPUs (AMD EPYC, Intel Xeon).", "melt and quench of the film with PET-MAD, 16 runs (135 atoms): 1,842 to 2,416 s each on 4 vCPUs (AMD EPYC).", "relaxation of the sheet on the film with PET-MAD and D3, 16 runs (171 atoms): 439 to 982 s each on 4 vCPUs (AMD EPYC).", "r²SCAN+rVV10 relaxation of the stack in our DFT code, 16 runs (171 atoms): 60 to 138 s each on 16 vCPUs (AMD EPYC, Intel Xeon)."]}